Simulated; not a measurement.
{"formula": "CePt2", "space_group": "Fd-3m", "property": "magnetic order and moments", "units": {"net spin moment": "μB per formula unit", "spin moment of Ce": "μB"}, "notes": ["An atom's calculated moment is the spin within a sphere whose radius is about 0.4 of its shortest bond. That isn't what is measured: in an ionic crystal it leaves out part of the ion's spin, a tenth in one test. So no difference from a measured moment is worked out.", "A ground state's magnetic order is among collinear orders.", "A ground state's net spin moment is of the spins alone.", "A ground state's spin moment of Ce is of the spin within an atomic sphere.", "A hybrid's magnetic order is among a few collinear orders from r²SCAN's search.", "The starting structure is a calculated one from the Materials Project, with 6 atoms in the primitive cell.", "Each ground state has the lowest of a few collinear magnetic orders, which needn't be the real crystal's.", "A method without structure_from relaxed the crystal itself. Its time sums all of its runs on this crystal, with any search of magnetic orders. A method with structure_from starts from that ground state, whose runs its time leaves out, and so does one with relaxed_again_from, which then relaxes the crystal by its own method. Runs on elements and free atoms, which many crystals share, are mostly left out too. Machines differ, so like runs' times can differ severalfold. K-points are counted before symmetry."], "calculated": {"the local density approximation": [{"method": "LDA", "program": "our DFT code", "qualified_as": {"magnetic order": "undecided"}, "values": {"magnetic order": "ferromagnetic", "net spin moment": 0.52, "spin moment of Ce": 0.49}, "vCPU_hours": 3.4, "longest_run": "Our DFT code, LDA single point (12 atoms, 512 k-points, spin-polarised): 1.7 min on 16 vCPUs (AMD EPYC)"}], "GGAs": [{"method": "BLYP", "program": "our DFT code", "values": {"magnetic order": "ferromagnetic", "net spin moment": 0.95, "spin moment of Ce": 0.94}, "vCPU_hours": 17, "longest_run": "Our DFT code, BLYP relaxation (12 atoms, 512 k-points, spin-polarised, 4 steps): 12 min on 16 vCPUs (Intel Xeon)"}, {"method": "PBE", "program": "VASP 6.6.1", "qualified_as": {"net spin moment": "in its own antiferromagnetic order"}, "values": {"magnetic order": "antiferromagnetic", "net spin moment": 0.0, "spin moment of Ce": 0.68}}, {"method": "PBE", "program": "our DFT code", "values": {"magnetic order": "ferromagnetic", "net spin moment": 0.8, "spin moment of Ce": 0.78}, "vCPU_hours": 48, "longest_run": "Our DFT code, PBE relaxation (24 atoms, 256 k-points, spin-polarised, 4 steps): 26 min on 16 vCPUs (Intel Xeon)"}, {"method": "PBEsol", "program": "our DFT code", "qualified_as": {"magnetic order": "undecided"}, "values": {"magnetic order": "ferromagnetic", "net spin moment": 0.61, "spin moment of Ce": 0.58}, "vCPU_hours": 4.0, "longest_run": "Our DFT code, PBEsol single point (12 atoms, 256 k-points, spin-polarised, light settings): 2.9 min on 4 vCPUs (Intel Xeon)"}, {"method": "revPBE", "program": "our DFT code", "values": {"magnetic order": "ferromagnetic", "net spin moment": 0.85, "spin moment of Ce": 0.83}, "vCPU_hours": 44, "longest_run": "Our DFT code, revPBE relaxation (24 atoms, 256 k-points, spin-polarised, 4 steps): 29 min on 32 vCPUs (AMD EPYC)"}, {"method": "RPBE", "program": "our DFT code", "values": {"magnetic order": "ferromagnetic", "net spin moment": 0.86, "spin moment of Ce": 0.85}, "vCPU_hours": 16, "longest_run": "Our DFT code, RPBE single point (24 atoms, 256 k-points, spin-polarised): 18 min on 32 vCPUs (AMD EPYC)"}], "GGAs with dispersion forces": [{"method": "BEEF-vdW", "program": "VASP 6.6.1", "values": {"magnetic order": "ferromagnetic", "net spin moment": 1.02, "spin moment of Ce": 1.03}}, {"method": "optB88-vdW", "program": "VASP 6.6.1", "qualified_as": {"net spin moment": "in its own antiferromagnetic order"}, "values": {"magnetic order": "antiferromagnetic", "net spin moment": 0.0, "spin moment of Ce": 0.78}}, {"method": "PBE+D3", "program": "our DFT code", "values": {"magnetic order": "ferromagnetic", "net spin moment": 0.73, "spin moment of Ce": 0.7}, "vCPU_hours": 18, "longest_run": "Our DFT code, PBE+D3 single point (24 atoms, 108 k-points, spin-polarised, light settings): 12 min on 16 vCPUs (AMD EPYC)"}, {"method": "rev-vdW-DF2", "program": "VASP 6.6.1", "qualified_as": {"net spin moment": "in its own antiferromagnetic order"}, "values": {"magnetic order": "antiferromagnetic", "net spin moment": 0.0, "spin moment of Ce": 0.69}}, {"method": "revPBE+D3", "program": "our DFT code", "values": {"magnetic order": "ferromagnetic", "net spin moment": 0.72, "spin moment of Ce": 0.7}, "vCPU_hours": 15, "longest_run": "Our DFT code, revPBE+D3 single point (24 atoms, 108 k-points, spin-polarised, light settings): 8.4 min on 16 vCPUs (AMD EPYC)"}, {"method": "rVV10", "program": "VASP 6.6.1", "qualified_as": {"magnetic order": "undecided"}, "caution": "Some of these results are doubtful; see the notes after them.", "values": {"magnetic order": "none", "net spin moment": 0.0, "spin moment of Ce": 0.0}, "notes_on_the_results": {"notes": ["An earlier run with moments ended about 11 meV per atom below this state, in a state of the electrons that the final runs didn't find again. So the energy here is probably too high by about that, and the differences between the orders are in doubt and aren't counted as couplings."]}}], "meta-GGAs": [{"method": "LAK", "program": "VASP 6.6.1", "qualified_as": {"magnetic order": "undecided"}, "caution": "Some of these results are doubtful; see the notes after them.", "values": {"magnetic order": "ferromagnetic", "net spin moment": 1.11, "spin moment of Ce": 1.09}, "notes_on_the_results": {"notes": ["The rougher runs and the final ones disagree by far more than their k-points explain, so they probably reached different fillings of the orbitals. So the differences from parallel spins in the list aren't couplings of the spins and aren't counted as such, and the order is in doubt."]}}, {"method": "MS2", "program": "VASP 6.6.1", "notes": ["In our tests on magnetic metals, MS2's runs in VASP on one structure settled in states up to 0.17 eV per atom apart."], "values": {"magnetic order": "ferromagnetic", "net spin moment": 0.97, "spin moment of Ce": 0.97}}, {"method": "revTPSS", "program": "VASP 6.6.1", "values": {"magnetic order": "ferromagnetic", "net spin moment": 0.82, "spin moment of Ce": 0.79}}, {"method": "r²SCAN", "program": "our DFT code", "values": {"magnetic order": "ferromagnetic", "net spin moment": 1.01, "spin moment of Ce": 1.01}, "vCPU_hours": 6.3, "longest_run": "Our DFT code, r²SCAN single point (24 atoms, 108 k-points, spin-polarised, light settings): 7.2 min on 16 vCPUs (AMD EPYC)"}, {"method": "r²SCAN+D3", "program": "our DFT code", "values": {"magnetic order": "ferromagnetic", "net spin moment": 1.0, "spin moment of Ce": 1.0}, "vCPU_hours": 2.1, "longest_run": "Our DFT code, r²SCAN+D3 single point (24 atoms, 108 k-points, spin-polarised, light settings): 3.9 min on 16 vCPUs (AMD EPYC)"}, {"method": "r²SCAN+D4", "program": "our DFT code", "values": {"magnetic order": "ferromagnetic", "net spin moment": 1.0, "spin moment of Ce": 1.0}, "vCPU_hours": 2.4, "longest_run": "Our DFT code, r²SCAN+D4 single point (24 atoms, 108 k-points, spin-polarised, light settings): 2.8 min on 16 vCPUs (Intel Xeon)"}, {"method": "r²SCAN+rVV10", "program": "our DFT code", "values": {"magnetic order": "ferromagnetic", "net spin moment": 0.99, "spin moment of Ce": 0.99}, "vCPU_hours": 7.5, "longest_run": "Our DFT code, r²SCAN+rVV10 single point (24 atoms, 256 k-points, spin-polarised): 6.4 min on 16 vCPUs (Intel Xeon)"}, {"method": "SCAN", "program": "VASP 6.6.1", "qualified_as": {"magnetic order": "undecided", "net spin moment": "in its own antiferromagnetic order"}, "caution": "Some of these results are doubtful; see the notes after them.", "values": {"magnetic order": "antiferromagnetic", "net spin moment": 0.0, "spin moment of Ce": 0.89}, "notes_on_the_results": {"notes": ["In our runs on such 4f spins, the parallel order and the best opposed one mostly lie within a few meV, so a difference this large probably comes from another filling of the 4f orbitals. It isn't counted as a coupling of the spins, and the order is in doubt."]}}], "hybrid functionals": [{"method": "B3LYP", "program": "our DFT code", "values": {"net spin moment": 1.05, "spin moment of Ce": 1.02}, "magnetic_order": "ferromagnetic", "vCPU_hours": 17, "longest_run": "Our DFT code, B3LYP relaxation (12 atoms, 64 k-points, spin-polarised, 6 steps): 14 min on 16 vCPUs (AMD EPYC)"}, {"method": "HSE06", "program": "our DFT code", "qualified_as": {"net spin moment": "in its own antiferromagnetic order"}, "values": {"net spin moment": 0.0, "spin moment of Ce": 1.0}, "magnetic_order": "antiferromagnetic", "vCPU_hours": 19, "longest_run": "Our DFT code, HSE06 single point (12 atoms, 64 k-points, spin-polarised): 26 min on 16 vCPUs (Intel Xeon)"}, {"method": "HSE06+D3", "program": "our DFT code", "qualified_as": {"magnetic order": "undecided", "net spin moment": "in its own antiferromagnetic order"}, "values": {"magnetic order": "antiferromagnetic", "net spin moment": 0.0, "spin moment of Ce": 1.0}, "vCPU_hours": 16, "longest_run": "Our DFT code, HSE06+D3 single point (12 atoms, 64 k-points, spin-polarised): 13 min on 16 vCPUs (Intel Xeon)"}, {"method": "HSEsol", "program": "our DFT code", "qualified_as": {"magnetic order": "undecided", "net spin moment": "in its own antiferromagnetic order"}, "values": {"magnetic order": "antiferromagnetic", "net spin moment": 0.0, "spin moment of Ce": 1.0}, "vCPU_hours": 14, "longest_run": "Our DFT code, HSEsol single point (12 atoms, 64 k-points, spin-polarised): 11 min on 16 vCPUs (Intel Xeon)"}, {"method": "PBE0", "program": "our DFT code", "qualified_as": {"magnetic order": "undecided", "net spin moment": "in its own antiferromagnetic order"}, "values": {"magnetic order": "antiferromagnetic", "net spin moment": 0.0, "spin moment of Ce": 1.0}, "vCPU_hours": 20, "longest_run": "Our DFT code, PBE0 single point (12 atoms, 64 k-points, spin-polarised): 23 min on 16 vCPUs (Intel Xeon)"}, {"method": "r²SCAN0", "program": "our DFT code", "qualified_as": {"magnetic order": "undecided", "net spin moment": "in its own antiferromagnetic order"}, "values": {"magnetic order": "antiferromagnetic", "net spin moment": 0.0, "spin moment of Ce": 1.01}, "vCPU_hours": 15, "longest_run": "Our DFT code, r²SCAN0 relaxation (12 atoms, 64 k-points, spin-polarised, 4 steps): 18 min on 16 vCPUs (Intel Xeon)"}, {"method": "r²SCANh", "program": "our DFT code", "qualified_as": {"net spin moment": "in its own antiferromagnetic order"}, "values": {"net spin moment": 0.0, "spin moment of Ce": 1.01}, "magnetic_order": "antiferromagnetic", "vCPU_hours": 11, "longest_run": "Our DFT code, r²SCAN single point (24 atoms, 108 k-points, spin-polarised, light settings): 7.2 min on 16 vCPUs (AMD EPYC)"}]}, "without_a_value": [{"methods": ["AM05 in VASP", "vdW-DF2 in VASP", "optB86b-vdW in VASP", "vdW-DF-cx in VASP", "PBEsol in VASP", "r²SCAN in VASP", "OFR2 in VASP"], "why": "It gave no result. The electrons settled in another state when the bands were calculated."}, {"methods": ["r²SCAN in ABINIT"], "why": "Our set-up doesn't run it."}, {"methods": ["r²SCAN-L in VASP"], "why": "It gave no result. The electrons did not reach self-consistency."}]}